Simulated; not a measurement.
{"formula": "VIr", "space_group": "Cmmm", "property": "surface energy and work function", "of": {"face": "(1 1 0)", "termination": "V, with Ir at 0.35 Å beneath it as cut"}, "method": {"name": "r²SCAN on a slab", "program": "dft", "known_error": "In our r²SCAN tests on four faces of Fe and Ni, work functions were 0.25 to 1.0 eV too low, and Fe's mean surface energy matched measurement; other magnets' are untested."}, "notes": ["The slab was started in the crystal's magnetic order, and no other was tried at the face.", "The surface stress is rough: in our test on one face of a metal, it went from 0.8 to 1.9 N/m with the mesh and the thickness.", "The cut breaks 32.2 V–Ir (2.64 Å), 8.0 Ir–Ir (2.91 Å) and 8.0 V–V (2.34 Å) bonds per nm², for the two new faces together.", "The slab is bare and stoichiometric. A learned potential (PET-OMat) chose its cut and starting positions, from which r²SCAN relaxed it. A reconstruction may have been missed, and no other thickness was tried.", "The values leave out spin–orbit coupling."], "caution": "The crystal's structure or ground state is in some doubt; see the notes after the results.", "values": {"surface_energy_J_per_m2": 2.56, "work_function_eV": 4.57, "tensile_surface_stress_averaged_over_directions_N_per_m": 3.7, "outer_atoms_move_out_from_slab_middle_A": {"V": -0.07}}, "structure": {"cell": {"a": 5.745, "b": 6.731, "c": 2.811}, "sites": [["V", "4g", 0.2034, 0, 0], ["Ir", "4j", 0, 0.2832, 0.5]], "relaxed_in": "r²SCAN", "starting_structure": "a measured one from the Crystallography Open Database", "slab": {"atoms": 12, "thickness_A": 13.1, "surface_cell": {"a": 2.81, "b": 4.42, "gamma": 90.0}}}, "ground_state": {"method": "r²SCAN", "program": "dft", "energy_above_hull_meV_per_atom": 0, "magnetic_order": "antiferromagnetic", "kind_of_order_is_decided_in_this_method": false}, "notes_on_the_results": {"notes": ["The remaining notes are on the crystal's structure and ground state.", "The magnetic order is undecided, since the lowest states are too close to rank with confidence. DFT often gives a metal weak moments that the real one lacks, so this one's may not be real."]}, "run_times": {"this_property": ["The learned potential PET-OMat, first guess at the structure, which DFT may not use (4 atoms): 9 s on 4 vCPUs (Intel Xeon).", "The learned potential PET-OMat, screening and relaxations of candidate slabs, 3 runs (at most 96 atoms): from 24 s (1 face) to 2.1 min (12 faces) on 16 vCPUs (AMD EPYC), summing to 3.4 min.", "r²SCAN relaxation in a fixed cell, 6 runs (spin-polarised, cell with vacuum): from 1.7 min (12 atoms, 117 k-points, 4 steps) to 9.3 min (32 atoms, 39 k-points, 5 steps) on 16 vCPUs (AMD EPYC), summing to 31 min.", "r²SCAN single point, 10 runs (spin-polarised): from 49 s (4 atoms, 4,000 k-points) to 27 min (32 atoms, 100 k-points, cell with vacuum) on 16 vCPUs, summing to 52 min.", "r²SCAN relaxation in a fixed cell, with its SCF unconverged (12 atoms, 117 k-points, spin-polarised, cell with vacuum): 3.8 min on 16 vCPUs (AMD EPYC).", "Together these used 24 vCPU-hours.", "These runs were for 6 cuts of its faces together."]}}